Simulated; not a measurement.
{"formula": "Ca7RhN6", "space_group": "Ibam", "property": "band gap and magnetic moments under pressure", "method": {"name": "r²SCAN, from cells of slightly less and more volume with the shape and atoms relaxed, at 0 K", "program": "dft", "known_error": "In our tests of r²SCAN on nine mostly stiff crystals without moments, the gap's dE/d ln V was on average 1.0 eV from the measured one and its dE/dP 7 meV per GPa, though a soft crystal's error per GPa can be many times that, and those tests say nothing of a magnet's slopes."}, "notes": ["The remaining notes are on the crystal's structure and ground state.", "r²SCAN can choose the wrong magnetic order, or give one to a crystal that really has none."], "caution": "Some of these results are doubtful; see the notes after them.", "values": {"gap_slope_with_pressure_meV_per_GPa": 3.4, "gap_slope_with_log_volume_eV": -0.3, "least_direct_gap_slope_with_log_volume_eV": -0.31, "log_moment_slope_with_log_volume": 0.1, "hydrostatic_bulk_modulus_GPa": 87.7}, "structure": {"cell": {"a": 6.352, "b": 11.639, "c": 12.138}, "sites": [["Ca", "4a", 0, 0, 0.25], ["Ca", "8j", 0.2215, 0.0485, 0], ["Ca", "16k", 0.127, 0.2819, 0.1312], ["Rh", "4b", 0.5, 0, 0.25], ["N", "8j", 0.1108, 0.8504, 0], ["N", "16k", 0.2027, 0.3832, 0.3064]], "relaxed_in": "r²SCAN", "starting_structure": "a calculated one from the Materials Project"}, "ground_state": {"method": "r²SCAN", "program": "dft", "energy_above_hull_meV_per_atom": 88, "band_gap_eV": 0.41, "magnetic_order": "antiferromagnetic"}, "notes_on_the_results": {"notes": ["With 2% less and more volume (steps of 0.02 in ln V), and the shape and atoms relaxed, in the same magnetic order, the pressure changes by +1.83 and −1.68 GPa, which is a bulk modulus of 87.7 GPa. Each 1% of volume changes a by 0.29%, b by 0.25% and c by 0.47%.", "The r²SCAN gap changes by +6 meV when squeezed and by −6 meV when stretched, so dE/d ln V is −0.30 eV and dE/dP is 3.4 meV per GPa.", "The least direct gap changes by +6 meV when squeezed and by −6 meV when stretched, so its dE/d ln V is −0.31 eV and its dE/dP is 3.5 meV per GPa.", "The integral of the spin density's size, which is 0.20 μB per atom, changes by −0.21% when squeezed and by +0.18% when stretched, so d ln m/d ln V is 0.10.", "A slope of under 1 eV in the volume is within the method's error, so even its sign is unsure.", "The remaining notes are on the crystal's structure and ground state.", "Without a U, the gap in r²SCAN of a compound with moments on an open d shell can be several times too narrow.", "The ground state leaves out spin–orbit coupling, which is strong on Rh, and can change or remove the moments, and with them the order and any gap."]}, "run_times": {"this_property": ["r²SCAN relaxation in a fixed cell, 7 runs (56 atoms, 45 k-points, spin-polarised): from 58 s (3 steps) to 3.4 min (4 steps) on 16 vCPUs, summing to 14 min.", "r²SCAN single point with band energies, 3 runs (56 atoms, 45 k-points, bands at 31 k-points, spin-polarised): 55 s to 2.2 min each on 16 vCPUs, summing to 5.1 min.", "Together these used 5.0 vCPU-hours."]}}